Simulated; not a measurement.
{"formula": "CuFe5O8", "space_group": "F-43m", "property": "relaxed structure and formation energy", "method": {"name": "r²SCAN+U (U = 2.5 eV on Fe)", "program": "dft", "known_error": "On oxides and halides with a U in our tests, it missed measured formation enthalpies by 0.03 eV per atom and volumes by 1% on average. Its competing phases and elements may have used one too. Put on one zero, their energies agreed within 0.13 meV per atom in nine of ten, but about one magnetic run in fifty ended in another state."}, "notes": ["A learned potential took the relaxation's first steps, and DFT finished it. No distortion of lower symmetry was looked for, except any that an order of spins or orbitals brings, so the crystal may be unstable against one.", "The hull is built from a list of measured and predicted phases of these elements, in the same method. Most of those were relaxed by a learned potential and then loosely by DFT, which in a few left the potential's cell as it was.", "The energies of the metals with a U, and of O₂, F₂ and Cl₂, each have a shift that is fitted to measured formation enthalpies.", "A label such as Fe1 counts that element's sites, in the structure's order.", "The formation energy is relative to fcc Cu, Fe's fitted energy and O₂'s fitted energy.", "The relaxed crystal is itself among the listed phases, one from the Materials Project.", "r²SCAN binds monovalent Cu in oxides too weakly against divalent Cu and the metal, by about 0.1 eV for each Cu atom in our test against measurement. So it makes Cu₂O unstable against CuO and Cu, though the real one is stable.", "r²SCAN+U can choose the wrong magnetic order, or give one to a crystal that really has none."], "caution": "Some of these results are doubtful; see the notes after them.", "structure": {"cell": {"a": 8.433}, "sites": [["Cu", "4a", 0, 0, 0], ["Fe", "4c", 0.25, 0.25, 0.25], ["Fe", "16e", 0.6276, 0.6276, 0.6276], ["O", "16e", 0.3813, 0.3813, 0.3813], ["O", "16e", 0.8644, 0.8644, 0.8644]], "relaxed_in": "r²SCAN+U (U = 2.5 eV on Fe)", "before_relaxation": {"source": "a calculated one from the Alexandria database", "space_group": "F-43m", "cell": {"a": 8.547}, "sites": [["Cu", "4a", 0, 0, 0], ["Fe", "4c", 0.25, 0.25, 0.25], ["Fe", "16e", 0.6279, 0.6279, 0.6279], ["O", "16e", 0.3823, 0.3823, 0.3823], ["O", "16e", 0.8639, 0.8639, 0.8639]]}}, "values": {"formation_energy_eV_per_atom": -1.524, "energy_above_hull_meV_per_atom": 56, "band_gap_eV": 0.18, "gap_is_direct": true, "least_direct_gap_eV": 0.18, "density_g_per_cm3": 5.21, "volume_Å3_per_atom": 10.71, "magnetic_order": "ferrimagnetic", "kind_of_order_is_decided_in_this_method": true, "net_moment_μB_per_formula_unit": 15.0, "dimensions_of_bonding": 3, "is_polar": false, "nearest_neighbours_Å": {"Fe–O": 1.92, "Cu–O": 1.98}, "neighbours": {"Cu": "4 O at 1.98 Å [CuO₄ tetrahedron]", "Fe1": "4 O at 1.92 Å [FeO₄ tetrahedron]", "Fe2": "6 O (3 at 2.00 and 3 at 2.08 Å) [FeO₆ octahedron, angles 86 to 94°]", "O1": "4 Fe (1 at 1.92 and 3 at 2.08 Å)", "O2": "1 Cu at 1.98 Å and 3 Fe at 2.00 Å"}, "shortest_distances_of_other_pairs_Å": {"Fe–Fe": 2.92, "Cu–Fe": 3.49}, "lowest_mixture_of_other_formulas": [{"formula": "Fe2O3", "space_group": "R-3c", "share_of_atoms": 0.893, "formation_energy_eV_per_atom": -1.703, "structure_is_from": "the Materials Project"}, {"formula": "CuO", "space_group": "C2/c", "share_of_atoms": 0.071, "formation_energy_eV_per_atom": -0.845, "structure_is_from": "the Materials Project"}, {"formula": "Cu", "share_of_atoms": 0.036}], "energy_above_that_mixture_meV_per_atom": 56}, "measured": ["Measured on Cu0.5Fe2.5O4 (alloy, Fd-3m): saturation moment per atom 0.7 μB (saturation magnetization at 10 K).", "Measured on Cu0.5Fe2.5O4 (alloy, spinel, Fd-3m): saturation moment per atom 0.723 μB (polycrystal, quenched from 1150 °C)."], "notes_on_the_results": {"notes": ["Through its 4 O, Cu shares corners with 12 Fe. Through its 4 O, Fe1 shares corners with 12 Fe (Fe–O–Fe 122°). Through its 6 O, Fe2 shares edges with 6 Fe, and corners with 3 Cu and 3 Fe (Fe–O–Fe 122°).", "Learned potentials relaxed some other structures of this formula and put them higher, and DFT didn't calculate them, so one may still be lower. The nearest is in space group R-3m, and is estimated to lie about 25 meV per atom higher.", "Occupations of the d shells' natural orbitals, out of 1 for each spin, with U = 2.5 eV on Fe: Fe1, majority 0.99 × 5 and minority 0.21 × 3, 0.13 × 2; Fe2, majority 1.00 × 3, 0.99 × 2 and minority 0.27 × 2, 0.12, 0.09 × 2.", "The electrons with a U may settle in several states, and this is the lowest that a search found in this cell.", "The band gap is direct, at Γ. Both edges of the gap belong to the minority spin.", "The crystal has moments on Cu, which has no U, and in our tests on such compounds so narrow a gap in r²SCAN+U was typically a seventh of HSE06's."]}, "run_times": {"relaxation_and_ground_state": ["The learned potential PET-OMat, first guess at the structure, which DFT may not use (14 atoms): 11 s on 4 vCPUs (AMD EPYC).", "r²SCAN+U single point, 20 runs: from 12 s (14 atoms, 5×5×5 k-mesh, light settings) to 38 s (14 atoms, 8×8×8 k-mesh, spin-polarised) on 4 vCPUs (AMD EPYC), summing to 7.6 min.", "r²SCAN+U single point, 5 runs (28 atoms, 64 k-points, spin-polarised, light settings): 12 to 26 s each on 16 vCPUs (AMD EPYC), summing to 80 s.", "r²SCAN+U search for the lowest filling of the orbitals, 2 runs (14 atoms, 16 k-points, spin-polarised, light settings): 7 to 21 s each on 4 vCPUs (AMD EPYC).", "r²SCAN+U relaxation, 2 runs (14 atoms, 5×5×5 k-mesh, spin-polarised, 5 steps): 28 to 33 s each on 4 vCPUs (AMD EPYC).", "r²SCAN+U single point, 2 runs (14 atoms, 5×5×5 k-mesh, spin-polarised, light settings): 27 to 41 s each on 4 vCPUs (AMD EPYC).", "r²SCAN+U single point with band energies (14 atoms, 7×7×7 k-mesh, bands at 48 k-points, spin-polarised): 13 s on 16 vCPUs (AMD EPYC).", "r²SCAN+U single point with band energies (14 atoms, 7×7×7 k-mesh, bands at 2 k-points, spin-polarised): 19 s on 4 vCPUs (AMD EPYC).", "Together these used 68 vCPU-minutes."]}}